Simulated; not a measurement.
{"formula": "RbCuH2", "space_group": "Fd-3m", "property": "band gap", "method": {"name": "HSE06, without phonons or spin–orbit coupling, but for the values that name the coupling", "program": "dft", "known_error": "In our tests on 80 compounds of Cu or Ag, HSE06 missed the measured gap by 0.35 eV on average, and was usually too narrow."}, "notes": ["HSE06's band edges were sought on its k-mesh, at points where the ground state's bands lie at or near their edges, and where its own levels pointed to a narrower gap. So a place that symmetry doesn't fix is usually taken from those bands, and is only rough.", "Coordinates of k are in the reciprocal axes of the conventional cell."], "values": {"band_gap_eV": 3.63, "gap_type": "indirect", "valence_top_at": "Γ", "conduction_bottom_at": "near k = (0.65, 0, 0)", "least_direct_gap_eV": 3.75, "least_direct_gap_at": "Γ", "band_gap_with_spin_orbit_eV": 3.58}, "structure": {"origin_choice": 2, "cell": {"a": 7.762}, "sites": [["Rb", "8a", 0.125, 0.125, 0.125], ["Cu", "8b", 0.375, 0.375, 0.375], ["H", "16d", 0.5, 0.5, 0.5]], "relaxed_in": "r²SCAN", "starting_structure": "a calculated one, made by putting other elements into a structure from the Materials Project or the Crystallography Open Database and relaxing it with the learned potential PET-OMat"}, "ground_state": {"method": "r²SCAN", "program": "dft", "energy_above_hull_meV_per_atom": 58, "band_gap_eV": 2.37, "magnetic_order": "none"}, "notes_on_the_results": {"notes": ["The gap with spin–orbit coupling is HSE06's, less the 0.05 eV that the coupling takes from the gap in r²SCAN on this structure.", "The remaining notes are on the crystal's structure and ground state.", "The crystal's relaxation began in space group P4_12_12 with 16 atoms in the primitive cell, and ended within 0.03 Å of the higher symmetry of space group Fd-3m.", "The crystal lies 58 meV per atom above another structure of this formula, one built by analogy with a form of Rb₂LiCuH₄, in space group Fddd."]}, "run_times": {"this_property": ["HSE06 single point with band energies (8 atoms, 5×5×5 k-mesh, bands at 4 k-points): 20 s on 16 vCPUs (Intel Xeon).", "r²SCAN+SOC single point with band energies (8 atoms, 5×5×5 k-mesh, with a search for the band edges over many further k-points): 7 s on 16 vCPUs (Intel Xeon).", "Together these used 7.2 vCPU-minutes.", "Of these, the runs added for a study of the band edges with spin–orbit coupling (methods run: r²SCAN+SOC) used 1.9 vCPU-minutes.", "A calculation may also rest on runs that weren't added for it."]}}